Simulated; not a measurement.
{"material": "amorphous SiO₂/largely crystalline HfO₂ with an oxide layer of 75% Po and 25% Ra", "family": "dipole layers between amorphous silica and largely crystalline hafnia", "design": {"dopant": "Ra", "codopant": "Po", "share": 75}, "added_cations_1e14_per_cm2": {"Po": 5.44, "Ra": 1.81}, "method": "Learned potentials made this structure. NEP89 quenched the two films, and PET-MAD relaxed them, and then, with every mass set to 25 u, melted the middle of the stack at 5000 K, held it at 3200 K for 4.5 ps, cooled it to 1400 K in 9 ps and then to 100 K, and relaxed it. r²SCAN at 500 eV (PAW, Γ point, dipole correction) then relaxed it for up to 12 steps, towards 0.12 eV/Å. Atoms tagged 0 stayed where the potentials put them, and those tagged 2 moved as one body. The undoped stacks' and crystalline oxides' values were calculated beforehand in the DFT code, with the same PAW files. A threshold shift is the vacuum step of a blank, which is the same stack with a layer of HfO₂, less this stack's.", "check_against_measurements": "This method missed its check: for six elements, differences between mean shifts were 0.32 V off, where 0.25 was allowed and predicting no change gives 0.44. That supports a large change's direction, and not its size. The other quantities are unchecked. No measured shift was compared for Po. No measured shift was compared for Ra.", "limits": "There is no silicon channel, gate metal or fixed charge, and the layer was put at the interface by hand. The potentials have no explicit long-range electrostatics. PET-MAD's energies favour large dipoles more than r²SCAN's do, so it probably exaggerates differences between layers. The slab's free faces can set its gap. The melt's height is fixed by an assumed volume for each oxide, which the added thickness mostly repeats.", "note": "This is one small glass. Its step scatters from glass to glass by 0.6 to 1.2 V, depending on the layer, so only the mean of many is a prediction. A state's shares are as the DFT code divides it among the atoms, and another division would give other shares.", "zero_of_the_shifts": "The blank only adds HfO₂ to HfO₂, which should shift nothing, yet its vacuum step lies 0.26 ± 0.05 V from that of the stack with no layer, for an unknown cause. So the zero of these shifts is unsure by about that much, and those from the blank were mostly more negative than the measured ones.", "threshold_shift_of_all_cells_V": {"mean": -1.266, "standard_error": 0.074, "cells": 126, "mean_from_the_stack_with_no_layer": -0.997}, "r2SCAN": {"vacuum_step_hafnia_less_silica_eV": -0.28, "slab_gap_eV": 3.021, "highest_filled_state_shares": {"O": 0.95, "Si": 0.0, "Hf": 0.04, "Po": 0.0, "Ra": 0.0}, "lowest_empty_state_shares": {"O": 0.51, "Si": 0.01, "Hf": 0.03, "Po": 0.44, "Ra": 0.01}, "threshold_shift_V": -1.213, "largest_force_left_eV_per_angstrom": 0.117, "dopants": {"Po": {"effective_coordination_number": 3.71, "oxygen_bond_angstrom": 2.081, "share_of_its_oxygens_on_Si": 0.3, "share_of_its_oxygens_on_Hf": 0.55}, "Ra": {"effective_coordination_number": 7.12, "oxygen_bond_angstrom": 2.88, "share_of_its_oxygens_on_Si": 0.14, "share_of_its_oxygens_on_Hf": 0.93}}, "Si_O_Si_bridges": 43, "oxygens_on_one_Si": 10, "O_O_bonds": 0}, "HSE06_on_that_structure": {"vacuum_step_hafnia_less_silica_eV": -0.346, "slab_gap_eV": 3.979}, "structure_from_the_learned_potentials": {"cell_angstrom": [10.5, 10.5, 30.0], "elements": "O Si Si O O Si Si O O Si O O Si O O O O O Si O O O O O O O O O Si O O Si O O O Si Si O O O Si O O O Si O O Si O O Si Si Si O Si O O O O Si O O Si Si Si O Si Si O O O O Hf Hf O Hf Hf O O O Hf Hf O O O O O O O O O O Hf O O O Hf Hf Hf O O O O O O Hf O Hf O O O O O O O O O Hf Hf Hf O O O Hf O O O Hf O O Hf Hf Hf O O Hf O O Hf O O Hf O Hf O O O O O Po Ra O O Po O O O Po O O Po Po O O Po Ra", "tags": "1000101111101001001100001010101011101111000010000101110001101010001001101211121122121222121222211212211122211212112222212111111212112122221111221111111111111111111111", "positions_angstrom": [[10.395, 10.402, 10.381], [2.773, 7.508, 6.275], [5.548, 6.995, 7.08], [3.584, 1.217, 8.02], [2.517, 1.635, 10.348], [3.217, 6.475, 8.786], [10.343, 4.792, 10.762], [2.664, 2.883, 12.587], [3.628, 9.768, 9.682], [4.832, 10.02, 13.637], [8.25, 2.464, 9.454], [2.497, 7.604, 7.875], [3.525, 2.524, 13.889], [8.548, 8.969, 6.118], [0.393, 4.509, 6.854], [2.188, 9.577, 11.682], [6.854, 7.806, 7.591], [10.115, 5.268, 9.217], [3.733, 0.892, 9.561], [5.559, 10.38, 12.184], [9.142, 8.653, 8.688], [6.147, 5.694, 6.318], [2.276, 0.732, 5.888], [8.913, 0.657, 7.655], [1.192, 3.911, 10.734], [10.33, 0.14, 5.51], [0.38, 0.73, 12.951], [8.212, 4.478, 7.561], [0.624, 10.05, 11.837], [4.796, 1.503, 5.738], [9.084, 3.924, 11.344], [2.027, 4.667, 6.808], [3.168, 7.151, 10.295], [7.01, 6.142, 15.588], [5.075, 1.782, 9.951], [0.05, 9.358, 9.108], [5.239, 3.416, 9.71], [3.946, 0.896, 14.062], [8.108, 9.802, 12.398], [2.778, 3.002, 15.231], [6.69, 4.342, 7.018], [7.545, 0.778, 5.394], [4.416, 7.71, 6.123], [2.776, 3.269, 6.398], [7.075, 0.21, 11.573], [5.593, 3.934, 8.161], [2.401, 5.958, 5.84], [9.656, 5.201, 7.67], [9.346, 6.672, 7.059], [7.437, 1.809, 11.931], [8.824, 0.057, 6.123], [2.555, 3.128, 11.002], [2.574, 8.684, 10.361], [1.07, 8.32, 9.802], [1.202, 10.078, 6.215], [2.55, 5.073, 8.296], [4.798, 6.534, 8.44], [10.454, 6.048, 11.754], [3.832, 3.964, 10.349], [6.364, 1.635, 6.151], [6.466, 3.907, 10.659], [6.475, 1.238, 7.733], [7.825, 3.049, 10.916], [3.366, 1.736, 6.505], [7.773, 1.135, 8.717], [0.888, 9.844, 7.806], [6.549, 9.507, 16.262], [8.456, 7.984, 7.383], [6.737, 3.186, 5.906], [2.871, 8.896, 16.439], [7.313, 0.11, 9.944], [1.851, 8.677, 5.622], [4.568, 0.357, 20.394], [4.62, 2.202, 24.18], [8.407, 0.046, 18.758], [7.358, 1.827, 18.152], [4.482, 6.61, 20.691], [2.868, 1.053, 24.604], [9.288, 2.555, 17.861], [6.384, 10.012, 20.965], [2.866, 10.119, 23.077], [6.372, 10.118, 23.075], [6.431, 0.541, 16.881], [4.619, 3.455, 22.598], [3.413, 4.987, 20.774], [6.371, 8.745, 24.545], [9.869, 8.744, 24.556], [8.13, 8.707, 22.593], [7.358, 4.114, 13.85], [2.867, 6.306, 24.605], [3.497, 2.09, 20.073], [4.619, 0.73, 22.789], [9.867, 4.864, 23.081], [8.119, 5.983, 22.785], [6.37, 1.053, 24.603], [7.456, 7.401, 20.277], [3.918, 7.956, 17.956], [4.619, 7.452, 24.177], [4.864, 3.563, 19.926], [1.111, 8.706, 22.593], [8.121, 3.457, 22.596], [9.14, 7.177, 14.131], [6.942, 6.66, 12.516], [2.716, 10.187, 21.028], [1.118, 0.734, 22.788], [2.866, 4.866, 23.083], [4.618, 5.98, 22.79], [1.192, 8.98, 20.299], [6.129, 5.084, 20.97], [6.37, 3.494, 24.551], [1.508, 3.46, 17.517], [8.121, 0.733, 22.785], [4.354, 3.956, 18.05], [6.914, 3.909, 18.929], [1.118, 3.455, 22.601], [2.865, 8.746, 24.545], [6.369, 6.305, 24.604], [8.121, 2.2, 24.179], [6.369, 4.866, 23.08], [6.212, 5.1, 17.32], [4.62, 8.705, 22.593], [4.272, 9.811, 18.804], [5.926, 1.741, 19.579], [2.939, 4.817, 16.602], [9.6, 4.858, 20.8], [2.96, 7.733, 19.982], [10.003, 10.057, 21.045], [8.12, 7.452, 24.176], [8.116, 8.994, 16.358], [9.865, 3.492, 24.555], [8.22, 9.183, 20.402], [9.983, 9.513, 17.648], [1.116, 7.453, 24.178], [1.14, 10.153, 18.679], [9.866, 6.301, 24.606], [9.869, 10.114, 23.079], [9.869, 1.049, 24.606], [1.116, 5.981, 22.79], [7.971, 5.522, 19.939], [9.965, 5.008, 16.027], [9.939, 8.274, 19.312], [8.958, 6.718, 16.081], [2.869, 3.495, 24.556], [1.118, 2.199, 24.183], [0.132, 0.31, 16.102], [6.795, 3.159, 16.508], [5.564, 8.412, 16.871], [3.894, 8.712, 13.751], [2.433, 6.104, 14.946], [5.896, 5.616, 13.904], [0.599, 2.546, 20.164], [4.939, 3.306, 13.706], [2.7, 6.414, 17.615], [9.515, 10.406, 14.337], [6.086, 9.85, 14.694], [8.042, 6.009, 17.895], [5.191, 6.447, 18.811], [6.717, 2.344, 14.587], [8.806, 1.826, 14.702], [0.031, 8.772, 12.663], [10.418, 3.057, 16.233], [2.044, 8.04, 14.809], [4.779, 5.15, 15.891], [0.035, 7.962, 16.468], [8.889, 7.443, 12.173], [3.272, 1.029, 17.094]]}, "structure_after_r2SCAN": {"cell_angstrom": [10.5, 10.5, 30.0], "elements": "O Si Si O O Si Si O O Si O O Si O O O O O Si O O O O O O O O O Si O O Si O O O Si Si O O O Si O O O Si O O Si O O Si Si Si O Si O O O O Si O O Si Si Si O Si Si O O O O Hf Hf O Hf Hf O O O Hf Hf O O O O O O O O O O Hf O O O Hf Hf Hf O O O O O O Hf O Hf O O O O O O O O O Hf Hf Hf O O O Hf O O O Hf O O Hf Hf Hf O O Hf O O Hf O O Hf O Hf O O O O O Po Ra O O Po O O O Po O O Po Po O O Po Ra", "tags": "1000101111101001001100001010101011101111000010000101110001101010001001101211121122121222121222211212211122211212112222212111111212112122221111221111111111111111111111", "positions_angstrom": [[10.438, 10.446, 10.34], [2.773, 7.508, 6.275], [5.548, 6.995, 7.08], [3.584, 1.217, 8.02], [2.546, 1.659, 10.335], [3.217, 6.475, 8.786], [10.386, 4.828, 10.763], [2.791, 2.939, 12.549], [3.674, 9.772, 9.629], [4.984, 10.186, 13.612], [8.257, 2.481, 9.417], [2.497, 7.604, 7.875], [3.732, 2.706, 13.824], [8.548, 8.969, 6.118], [0.393, 4.509, 6.854], [2.276, 9.655, 11.619], [6.854, 7.806, 7.591], [10.115, 5.268, 9.217], [3.765, 0.907, 9.558], [5.642, 10.474, 12.121], [9.142, 8.653, 8.688], [6.147, 5.694, 6.318], [2.276, 0.732, 5.888], [8.913, 0.657, 7.655], [1.227, 3.934, 10.731], [10.33, 0.14, 5.51], [0.503, 0.936, 12.818], [8.212, 4.478, 7.561], [0.735, 10.192, 11.786], [4.796, 1.503, 5.738], [9.132, 3.949, 11.32], [2.027, 4.667, 6.808], [3.182, 7.166, 10.289], [7.221, 6.382, 15.449], [5.105, 1.8, 9.942], [0.05, 9.358, 9.108], [5.265, 3.434, 9.708], [4.168, 1.093, 14.054], [8.206, 9.876, 12.376], [2.995, 3.244, 15.142], [6.69, 4.342, 7.018], [7.545, 0.778, 5.394], [4.416, 7.71, 6.123], [2.776, 3.269, 6.398], [7.161, 0.266, 11.562], [5.593, 3.934, 8.161], [2.401, 5.958, 5.84], [9.656, 5.201, 7.67], [9.346, 6.672, 7.059], [7.517, 1.866, 11.898], [8.824, 0.057, 6.123], [2.596, 3.159, 10.981], [2.611, 8.709, 10.328], [1.084, 8.335, 9.811], [1.202, 10.078, 6.215], [2.55, 5.073, 8.296], [4.798, 6.534, 8.44], [10.501, 6.096, 11.723], [3.858, 3.995, 10.309], [6.364, 1.635, 6.151], [6.501, 3.942, 10.636], [6.475, 1.238, 7.733], [7.87, 3.097, 10.875], [3.366, 1.736, 6.505], [7.773, 1.135, 8.717], [0.888, 9.844, 7.806], [6.812, 9.759, 16.144], [8.456, 7.984, 7.383], [6.737, 3.186, 5.906], [3.092, 9.133, 16.357], [7.358, 0.116, 9.934], [1.851, 8.677, 5.622], [4.897, 0.627, 20.232], [4.96, 2.492, 24.026], [8.704, 0.284, 18.588], [7.654, 2.091, 18.028], [4.825, 6.889, 20.563], [3.209, 1.343, 24.45], [9.57, 2.815, 17.719], [6.718, 10.284, 20.808], [3.207, 10.409, 22.922], [6.712, 10.407, 22.921], [6.744, 0.801, 16.731], [4.96, 3.744, 22.444], [3.75, 5.272, 20.632], [6.712, 9.035, 24.391], [10.21, 9.034, 24.402], [8.471, 8.996, 22.439], [7.548, 4.311, 13.743], [3.208, 6.596, 24.451], [3.836, 2.356, 19.911], [4.96, 1.02, 22.635], [10.207, 5.154, 22.927], [8.459, 6.272, 22.631], [6.711, 1.342, 24.449], [7.785, 7.682, 20.118], [4.208, 8.246, 17.842], [4.959, 7.742, 24.022], [5.184, 3.83, 19.814], [1.452, 8.996, 22.439], [8.462, 3.746, 22.442], [9.299, 7.344, 14.02], [7.148, 6.802, 12.361], [3.04, 10.469, 20.869], [1.459, 1.023, 22.633], [3.206, 5.155, 22.929], [4.958, 6.269, 22.636], [1.516, 9.27, 20.194], [6.461, 5.386, 20.825], [6.711, 3.784, 24.397], [1.711, 3.78, 17.381], [8.462, 1.023, 22.63], [4.642, 4.25, 17.944], [7.21, 4.194, 18.791], [1.458, 3.745, 22.446], [3.205, 9.035, 24.39], [6.71, 6.594, 24.449], [8.462, 2.49, 24.024], [6.71, 5.156, 22.926], [6.451, 5.386, 17.22], [4.961, 8.994, 22.439], [4.582, 10.119, 18.627], [6.282, 2.021, 19.482], [3.207, 5.066, 16.506], [9.934, 5.17, 20.639], [3.319, 8.038, 19.845], [10.329, 10.336, 20.881], [8.461, 7.742, 24.022], [8.389, 9.25, 16.183], [10.205, 3.782, 24.4], [8.526, 9.46, 20.28], [10.285, 9.778, 17.554], [1.456, 7.743, 24.023], [1.408, 10.464, 18.553], [10.206, 6.59, 24.451], [10.21, 10.404, 22.924], [10.209, 1.339, 24.452], [1.457, 6.271, 22.635], [8.296, 5.794, 19.81], [10.211, 5.295, 15.923], [10.283, 8.525, 19.151], [9.16, 6.981, 15.971], [3.209, 3.785, 24.402], [1.459, 2.489, 24.028], [0.395, 0.532, 15.922], [7.065, 3.418, 16.396], [5.872, 8.634, 16.755], [4.053, 8.888, 13.732], [2.634, 6.315, 14.869], [6.107, 5.798, 13.807], [1.004, 2.826, 20.035], [5.127, 3.485, 13.568], [3.011, 6.678, 17.496], [9.697, 10.616, 14.265], [6.309, 10.069, 14.586], [8.301, 6.298, 17.755], [5.501, 6.736, 18.665], [6.918, 2.567, 14.533], [8.952, 2.006, 14.612], [0.165, 8.965, 12.686], [10.666, 3.374, 16.119], [2.196, 8.233, 14.811], [5.045, 5.334, 15.732], [0.305, 8.223, 16.276], [9.047, 7.6, 12.094], [3.298, 1.286, 17.023]]}, "run_times": ["melt and quench of 2 cells with the learned potential PET-MAD, 64 runs (166 atoms): 2,063 to 6,003 s each on 4 vCPUs (AMD EPYC, Intel Xeon).", "r²SCAN relaxation, 128 runs (166 atoms): 557 to 3,109 s each on 16 vCPUs (AMD EPYC, Intel Xeon).", "HSE06 single point, 4 runs (166 atoms): 847 to 1,569 s each on 16 vCPUs (AMD EPYC, Intel Xeon)."]}